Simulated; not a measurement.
{"formula": "C14H7N4O12Rb", "space_group": "P-1", "property": "Bader charges", "method": {"name": "r²SCAN+rVV10, with Bader's analysis of the density", "program": "our DFT code", "known_error": "In our tests on over 100 crystals, our DFT code's and VASP's mean charges of an element differed by 0.01 e in the median, and by about 0.3 e at most, in perchlorates, where our DFT code's match a calculation with all the electrons."}, "notes": ["Sites are numbered by element in the order of the structure's list, and are given only where an element's atoms differ by 0.05 e or more.", "A Bader charge is not an oxidation state: in a salt it's usually smaller, and in an alloy it also counts how the atoms share the space.", "Our own script averages the atoms' charges, and gives any maximum of the density on a bond between two like atoms of a non-metal or metalloid to those atoms.", "The remaining notes are on the crystal's structure and ground state.", "The gap in r²SCAN+rVV10 is typically 20 to 30% too narrow, by our tests."], "structure": {"cell": {"a": 9.187, "b": 9.38, "c": 11.234, "alpha": 69.32, "beta": 84.05, "gamma": 69.27}, "sites": [["Rb", "2i", 0.0967, 0.2364, 0.1334], ["C", "2i", 0.021, 0.4177, 0.7836], ["C", "2i", 0.0407, 0.3022, 0.6096], ["C", "2i", 0.1108, 0.3062, 0.7118], ["C", "2i", 0.1204, 0.1884, 0.5524], ["C", "2i", 0.2614, 0.2016, 0.7512], ["C", "2i", 0.2689, 0.0795, 0.5911], ["C", "2i", 0.2884, 0.5373, 0.9766], ["C", "2i", 0.3373, 0.0908, 0.69], ["C", "2i", 0.3686, 0.6209, 0.2817], ["C", "2i", 0.3705, 0.7196, 0.1574], ["C", "2i", 0.4005, 0.582, 0.76], ["C", "2i", 0.4022, 0.4783, 0.8848], ["C", "2i", 0.4846, 0.675, 0.0738], ["C", "2i", 0.4857, 0.4711, 0.3207], ["O", "2i", 0.0871, 0.423, 0.8722], ["O", "2i", 0.0798, 0.714, 0.595], ["O", "2i", 0.1106, 0.0671, 0.4086], ["O", "2i", 0.1213, 0.5027, 0.252], ["O", "2i", 0.1333, 0.8989, 0.1833], ["O", "2i", 0.2036, 0.6792, 0.9482], ["O", "2i", 0.2517, 0.9694, 0.0068], ["O", "2i", 0.2961, 0.4257, 0.0877], ["O", "2i", 0.3744, 0.4162, 0.5172], ["O", "2i", 0.4096, 0.7624, 0.5076], ["O", "2i", 0.4398, 1.0024, 0.1871], ["O", "2i", 0.44, 0.1176, 0.3233], ["N", "2i", 0.0447, 0.1803, 0.448], ["N", "2i", 0.243, 0.8735, 0.1122], ["N", "2i", 0.497, 0.9825, 0.729], ["N", "2i", 0.4836, 0.3669, 0.4525], ["H", "2i", 0.075, 0.6141, 0.4238], ["H", "2i", 0.2153, 0.4673, 0.1563], ["H", "2i", 0.3173, 0.2059, 0.8292], ["H", "2i", 0.2804, 0.6596, 0.3457], ["H", "2i", 0.3285, -0.0085, 0.5455], ["H", "2i", 0.3121, 0.7008, 0.7274], ["H", "2i", 0.482, 0.756, 0.9772]], "relaxed_in": "r²SCAN+rVV10", "starting_structure": "a measured one from the Crystallography Open Database"}, "values": {"mean_charges_e": {"Rb": 0.91, "C": 0.35, "O": -0.74, "N": 0.38, "H": 0.23}, "charges_of_unlike_sites_e": {"C1": 1.77, "C2": 0.03, "C3": 0.04, "C4": 0.25, "C5": 0.05, "C6": 0.05, "C7": 1.74, "C8": 0.25, "C9": 0.08, "C10": 0.27, "C11": 0.05, "C12": 0.04, "C13": 0.03, "C14": 0.27, "O1": -1.28, "O2": -0.47, "O3": -0.49, "O4": -1.26, "O5": -0.49, "O6": -1.25, "O7": -0.48, "O8": -1.26, "O9": -0.49, "O10": -0.48, "O11": -0.5, "O12": -0.47, "H1": 0.14, "H2": 0.66, "H3": 0.14, "H4": 0.16, "H5": 0.19, "H6": 0.15, "H7": 0.14}, "mean_basin_volumes_Å3": {"Rb": 25.0, "C": 9.1, "O": 16.5, "N": 7.1, "H": 4.7}}, "ground_state": {"method": "r²SCAN+rVV10", "program": "our DFT code", "energy_above_hull_meV_per_atom": 505, "magnetic_order": "none"}, "notes_on_the_results": {"notes": ["The basins leave out 3% of the cell, where the density is under 0.001 electrons per bohr³.", "The remaining notes are on the crystal's structure and ground state.", "Its volume ends 8% smaller than in the measured structure from which it began. The calculation leaves out thermal and zero-point expansion."]}, "run_times": {"this_property": ["Our DFT code, r²SCAN+rVV10 single point with Bader charges (76 atoms, 48 k-points): 78 s on 16 vCPUs (AMD EPYC)."]}}